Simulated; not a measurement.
{"formula": "TmCuS2", "space_group": "Pnma", "property": "electronic permittivity and Born charges", "method": {"name": "HSE06 perturbation theory, with the ions held, on the structure from r²SCAN", "program": "our DFT code", "known_error": "In our tests of HSE06 on 19 crystals without moments, the electronic permittivity was typically 2% from the measured one, and at worst 35% too low, but no tested crystal had 4f in the core."}, "notes": ["The indices and the reflectance, at normal incidence, hold well below the gap and above the vibrations, and the polarisability is by Clausius and Mossotti's relation. A single permittivity is a mean over directions, and the single index and the reflectance follow from the mean electronic permittivity. The principal indices are listed lowest first, and the birefringence is their spread.", "Tensors have x along a and y in the plane of a and b, and a Born tensor is that of the atom at its site's listed position, with a row for each direction of the field. An element's sites are numbered in the structure's order.", "The structure's stability wasn't tested in HSE06.", "The remaining notes are on the crystal's structure and ground state.", "Tm is calculated as trivalent, with its 4f electrons held in the core, so their moment and levels are left out. Its PAW file is pslibrary's, regenerated with an added f projector that was set by agreement with VASP.", "Tm's empty 4f level may really lie below the conduction band, and narrow the gap.", "r²SCAN puts Cu's and Ag's filled d levels too high, so such a compound's gap is typically 0.6 to 1.1 eV too narrow, and can close."], "values": {"electronic_permittivity": 6.32, "refractive_index": 2.51, "principal_refractive_indices": [2.43, 2.554, 2.557], "birefringence": 0.127, "reflectance_below_the_gap": 0.186, "electronic_polarisability_Å3_per_formula_unit": 12.2, "electronic_permittivity_tensor": [[5.91, 0, 0], [0, 6.54, 0], [0, 0, 6.52]], "born_charges_e": [{"site": "Tm", "mean": 4.01, "tensor": [[3.93, 0, 0.23], [0, 4.29, 0], [0.35, 0, 3.8]]}, {"site": "Cu", "mean": 0.7, "tensor": [[0.61, 0, -0.02], [0, 0.81, 0], [0, 0, 0.67]]}, {"site": "S1", "mean": -2.38, "tensor": [[-2.52, 0, -1.02], [0, -2.42, 0], [-0.95, 0, -2.21]]}, {"site": "S2", "mean": -2.32, "tensor": [[-2.02, 0, -0.27], [0, -2.68, 0], [-0.1, 0, -2.26]]}]}, "structure": {"cell": {"a": 13.209, "b": 3.896, "c": 6.201}, "sites": [["Tm", "4c", 0.1341, 0.25, -0.0004], ["Cu", "4c", 0.455, 0.25, 0.1201], ["S", "4c", 0.2948, 0.25, 0.2607], ["S", "4c", 0.4601, 0.25, 0.7425]], "relaxed_in": "r²SCAN", "starting_structure": "a measured one from the Crystallography Open Database"}, "ground_state": {"method": "r²SCAN", "program": "our DFT code", "energy_above_hull_meV_per_atom": 0, "magnetic_order_without_4f_moments": "none"}, "notes_on_the_results": {"notes": ["The field's first k-mesh was too coarse, so HSE06's response is from a finer one."]}, "run_times": {"this_property": ["Our DFT code, HSE06 single point (16 atoms, 12 k-points): 56 s on 16 vCPUs (Intel Xeon).", "Our DFT code, HSE06 DFPT permittivity and Born charges with their ground state (16 atoms, 12 k-points): 12 min on 16 vCPUs (Intel Xeon).", "Our DFT code, HSE06 DFPT permittivity and Born charges with their ground state (16 atoms, 64 k-points): 40 min on 32 vCPUs (Intel Xeon).", "Our DFT code, r²SCAN DFPT permittivity and Born charges with their ground state (16 atoms, 12 k-points): 3.6 min on 4 vCPUs (Intel Xeon).", "Our DFT code, r²SCAN DFPT permittivity and Born charges with their ground state (16 atoms, 48 k-points, 384-point k-mesh for the field's response in a reduced basis): 3.5 min on 16 vCPUs (AMD EPYC).", "Together these used 26 vCPU-hours."]}}